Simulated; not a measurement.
{"formula": "SrRuO3", "space_group": "P2_1/m", "property": "electric field gradients and quadrupole couplings", "method": {"name": "r²SCAN", "program": "dft", "known_error": "In our tests on 74 crystals, none a known magnet or with a U, 83 quadrupole couplings lay typically 10% from the measured ones, but small ones can be far off, and in four salts with nearly degenerate d orbitals Fe's Mössbauer splittings were mostly 1.6 to 3 times too large."}, "notes": ["The gradients are for atoms at rest. Vzz is the tensor's principal value of largest size. A coupling is the size of eQVzz/h, for the isotope's tabulated quadrupole moment Q (Stone, IAEA, INDC(NDS)-0833, 2021). A site's number counts its element's sites in the structure's order.", "The gradients are those of the magnetic state, whose order, uneven filling of the orbitals or slight distortion can give a site a gradient or an asymmetry that the structure's symmetry forbids. Where it makes a site's atoms differ, the largest is given. An NQR line leaves out the hyperfine field of that order, which would split it.", "The remaining notes are on the crystal's structure and ground state.", "r²SCAN can choose the wrong magnetic order, or give one to a crystal that really has none."], "caution": "Some of these results are doubtful; see the notes after them.", "values": {"sites": {"Sr": {"Vzz_1e21_V_per_m2": -5.6, "asymmetry": 0.16, "isotope": "87Sr", "quadrupole_coupling_size_MHz": 41.3, "highest_NQR_line_MHz": 6.87}, "Ru": {"Vzz_1e21_V_per_m2": 4.27, "asymmetry": 0.24, "isotope": "101Ru", "quadrupole_coupling_size_MHz": 47.4, "highest_NQR_line_MHz": 14.1}, "O1": {"Vzz_1e21_V_per_m2": 7.43, "asymmetry": 0.92, "Vzz_axis": "along b", "isotope": "17O", "quadrupole_coupling_size_MHz": 4.6, "highest_NQR_line_MHz": 1.23}, "O2": {"Vzz_1e21_V_per_m2": -3.14, "asymmetry": 0.84, "Vzz_axis": "at 48° to its shortest bond (to Ru)", "isotope": "17O", "quadrupole_coupling_size_MHz": 1.94, "highest_NQR_line_MHz": 0.528}, "O3": {"Vzz_1e21_V_per_m2": 4.1, "asymmetry": 0.94, "Vzz_axis": "towards a neighbouring Ru", "isotope": "17O", "quadrupole_coupling_size_MHz": 2.54, "highest_NQR_line_MHz": 0.677}}}, "structure": {"cell": {"a": 6.19, "b": 3.241, "c": 6.656, "beta": 101.65}, "sites": [["Sr", "2e", 0.1771, 0.25, 0.2772], ["Ru", "2e", 0.6689, 0.25, 0.1635], ["O", "2e", 0.1388, 0.25, 0.8735], ["O", "2e", 0.5487, 0.25, 0.8483], ["O", "2e", 0.7573, 0.25, 0.4417]], "relaxed_in": "r²SCAN", "starting_structure": "a calculated one from the Alexandria database"}, "ground_state": {"method": "r²SCAN", "program": "dft", "energy_above_hull_meV_per_atom": 67, "magnetic_order": "antiferromagnetic"}, "notes_on_the_results": {"notes": ["By Löwdin's projections, O1's p orbital along the axis of Vzz holds 1.52 electrons, and the two across it 1.70 each on average; O2's p orbital along the axis of Vzz holds 1.69 electrons, and the two across it 1.63 each on average; O3's p orbital along the axis of Vzz holds 1.53 electrons, and the two across it 1.65 each on average. These counts move charge from anions to cations, so they compare only between sites with like neighbours, and to about 0.03 electron. In our tests an imbalance of under 0.2 electron followed the gradient poorly.", "Where the asymmetry is near 1, Vzz's sign and axis say little.", "The remaining notes are on the crystal's structure and ground state.", "The crystal lies 67 meV per atom above another structure of this formula, one from the Materials Project in space group Pnma.", "Without a U, the gap in r²SCAN of a compound with moments on an open d shell can be several times too narrow.", "The ground state leaves out spin–orbit coupling, which is strong on Ru, and can change or remove the moments, and with them the order and any gap."]}, "run_times": {"this_property": ["r²SCAN single point with electric field gradients (20 atoms, 144 k-points, spin-polarised): 16 s on 16 vCPUs (AMD EPYC).", "r²SCAN single point (20 atoms, 144 k-points, spin-polarised): 25 s on 16 vCPUs (AMD EPYC).", "Together these used 11 vCPU-minutes."]}}